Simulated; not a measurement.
{"formula": "Ca2MgAu3Ge4", "space_group": "P-4m2", "property": "Mössbauer parameters", "of": {"nucleus": "197Au"}, "method": {"name": "r²SCAN", "program": "dft", "known_error": "Those of linear gold(I) were 11 to 38% too small, and those of square-planar gold(III) up to 1.9 mm/s off, most of all where the measured one is near zero."}, "notes": ["Spin–orbit coupling is left out, which can move the gradients at and beside Au. In our tests it moved some heavy elements' by next to nothing, and Bi's in Bi₂Se₃ by over half.", "The line was fitted to shifts from −1.47 to +2.45 mm/s, so one outside that range may be further off."], "structure": {"cell": {"a": 4.239, "c": 11.438}, "sites": [["Ca", "2g", 0, 0.5, 0.2486], ["Mg", "1a", 0, 0, 0], ["Au", "1b", 0.5, 0.5, 0], ["Au", "2g", 0, 0.5, 0.639], ["Ge", "1c", 0.5, 0.5, 0.5], ["Ge", "1d", 0, 0, 0.5], ["Ge", "2g", 0, 0.5, 0.8568]], "relaxed_in": "r²SCAN", "starting_structure": "a calculated one from the Alexandria database"}, "values": {"sites": {"Au1": {"isomer_shift_mm_per_s": null, "quadrupole_splitting_mm_per_s": -0.62, "Vzz_1e21_V_per_m2": -5.87, "asymmetry": 0, "Vzz_axis": "along c"}, "Au2": {"isomer_shift_mm_per_s": null, "quadrupole_splitting_mm_per_s": -1.85, "Vzz_1e21_V_per_m2": -17.4, "asymmetry": 0.0, "Vzz_axis": "along c (towards a neighbouring Ge)"}}}, "ground_state": {"method": "r²SCAN", "program": "dft", "energy_above_hull_meV_per_atom": 96, "magnetic_order": "none"}, "notes_on_the_results": {"notes": ["The parameters are for atoms at rest. Velocities are for the γ ray of 77.3 keV. The splitting has the sign of eQVzz, for the ground level's tabulated quadrupole moment Q of +547 mb (Stone, IAEA, INDC(NDS)-0833, 2021). A site's number counts its element's sites in the structure's order.", "At Au1 the isomer shift comes out as +2.55 mm/s.", "At Au2 the isomer shift comes out as +3.53 mm/s.", "By Löwdin's projections in the DFT code, Au1's d orbitals hold 9.65 electrons, and dxy + dx²−y² − (dxz + dyz)/2 − dz² is +0.04, with z along the axis of Vzz; Au2's d orbitals hold 9.55 electrons, and dxy + dx²−y² − (dxz + dyz)/2 − dz² is +0.02, with z along the axis of Vzz. These counts move charge from anions to cations, so they compare only between sites with like neighbours, and to about 0.03 electron. A positive imbalance makes Vzz more positive, but uneven p orbitals, which aren't counted, often outweigh it.", "The isomer shift is against a source in Pt, from the density at the nucleus by a straight line that is fitted to the measured shifts of 12 sites. It misses those by nearly a fifth of their range, so the shift isn't given as a value."]}, "run_times": {"this_property": ["r²SCAN single point with electric field gradients (10 atoms, 1,960 k-points): 88 s on 4 vCPUs (Intel Xeon).", "r²SCAN single point with electric field gradients on a coarser k-mesh as a check (10 atoms, 968 k-points): 90 s on 4 vCPUs (Intel Xeon).", "r²SCAN single point (10 atoms, 432 k-points): 67 s on 4 vCPUs (Intel Xeon).", "Together these used 16 vCPU-minutes."]}}